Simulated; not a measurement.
{"formula": "As5Te7I", "space_group": "Cm", "property": "surface energy and band edges", "of": {"face": "(0 0 1)", "terminations": ["As, with Te at 0.86 Å beneath it as cut", "As, with I at 0.90 Å beneath it as cut"]}, "method": {"name": "r²SCAN+rVV10 on a slab", "program": "dft"}, "notes": ["The cut breaks no bond between nearest neighbours.", "The slab's two sides differ, so its energy and stress are their means, and any pair of numbers is in the order of the terminations.", "The slab is bare and stoichiometric. A learned potential (PET-OMat) chose its cut.", "The values leave out spin–orbit coupling."], "caution": "Some of these results are doubtful; see the notes after them.", "structure": {"cell": {"a": 14.602, "b": 3.984, "c": 14.404, "beta": 109.48}, "sites": [["As", "2a", 0, 0, 0], ["As", "2a", 0.0383, 0, 0.6251], ["As", "2a", 0.302, 0, 0.7435], ["As", "2a", 0.3541, 0, 0.4149], ["As", "2a", 0.6852, 0, 0.2019], ["Te", "2a", 0.1586, 0, 0.3325], ["Te", "2a", 0.1926, 0, 0.0582], ["Te", "2a", 0.4688, 0, 0.1126], ["Te", "2a", 0.5749, 0, 0.5161], ["Te", "2a", 0.7642, 0, 0.8511], ["Te", "2a", 0.8462, 0, 0.5616], ["Te", "2a", 0.8826, 0, 0.2886], ["I", "2a", 0.4969, 0, 0.8095]], "relaxed_in": "r²SCAN+rVV10", "starting_structure": "a calculated one from the Materials Project", "slab": {"atoms": 26, "thickness_A": 27.2, "surface_cell": {"a": 3.98, "b": 7.57, "gamma": 105.3}}}, "values": {"mean_surface_energy_J_per_m2": null, "ionisation_energy_eV": null, "electron_affinity_eV": null}, "ground_state": {"method": "r²SCAN+rVV10", "program": "dft", "energy_above_hull_meV_per_atom": 29, "magnetic_order": "none"}, "notes_on_the_results": {"notes": ["As cut, the slab has an electric field inside, from a polar cut or from charge that passes between its sides, and it wasn't relaxed. Another termination of this face needn't have one. Such a field tilts a slab's levels, and makes its energy depend on its thickness. So its figures are unreliable, and none is given as a value.", "The remaining notes are on the crystal's structure and ground state.", "Another structure of this formula, one from the Materials Project in space group Cm too but with its atoms arranged differently, lies 16 meV per atom below the crystal.", "In r²SCAN+rVV10, a gap as narrow as this crystal's is often half the real one, or less."], "on_the_method": {"known_error": "None applies, since it gives no value."}}, "run_times": {"this_property": ["The learned potential PET-OMat, first guess at the structure, which DFT may not use (13 atoms): 8 s on 4 vCPUs (AMD EPYC).", "The learned potential PET-OMat, screening and relaxations of candidate slabs, 5 runs (at most 128 atoms): from 30 s (1 face) to 4.2 min (18 faces) on 16 vCPUs, summing to 8.3 min.", "r²SCAN+rVV10 single point, 24 runs: from 10 s (26 atoms, 10 k-points, cell with vacuum) to 3.3 min (65 atoms, 28 k-points, cell with vacuum) on 16 vCPUs, summing to 22 min.", "r²SCAN+rVV10 single point (26 atoms, 5 k-points, cell with vacuum): 25 s on 4 vCPUs (AMD EPYC).", "r²SCAN+rVV10 relaxation in a fixed cell, 4 runs (12 k-points, cell with vacuum): from 40 s (26 atoms, 5 steps) to 2.1 min (39 atoms, 8 steps) on 16 vCPUs (AMD EPYC), summing to 4.9 min.", "r²SCAN+rVV10 single point with band energies, 2 runs (39 atoms, cell with vacuum): 1.7 min (16 k-points, bands at 21 k-points) and 1.8 min (24 k-points, bands at 24 k-points) on 16 vCPUs (AMD EPYC).", "r²SCAN+rVV10 single point with band energies, 2 runs (13 atoms, bands at 1 k-point): 22 s (48 k-points) and 25 s (54 k-points) on 4 vCPUs (Intel Xeon).", "HSE06 single point with band energies (13 atoms, 48 k-points, bands at 6 k-points): 39 s on 32 vCPUs (AMD EPYC).", "HSE06 single point, 2 runs (26 atoms, cell with vacuum): 62 s (5 k-points) and 2.2 min (10 k-points) on 16 vCPUs (AMD EPYC).", "Together these used 12 vCPU-hours.", "These runs were for 7 cuts of its faces together."]}}